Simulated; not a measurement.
{"formula": "BaSrCuO3", "space_group": "C2/m", "property": "magnetic ground state among collinear orders", "method": {"name": "r²SCAN", "program": "dft", "known_error": "On insulators without a U in our tests, it told rightly whether a magnet has a net moment or is an antiferromagnet in 124 of 135, missed measured ordered moments by 0.4 μB on average, and gave an order to 9 of 22 that really have none. Its competing phases and elements may have used one too. Put on one zero, their energies agreed within 0.13 meV per atom in nine of ten, but about one magnetic run in fifty ended in another state."}, "notes": ["The moments are spins alone, and a site's is that within a sphere whose radius is about 0.4 of its atom's shortest bond.", "A label such as O2 counts that element's sites, in the structure's order."], "caution": "Some of these results are doubtful; see the notes after them.", "values": {"magnetic_order": "antiferromagnetic", "kind_of_order_is_decided_in_this_method": true, "net_moment_μB_per_formula_unit": 0.0, "site_moments_μB": {"Cu": [0.44, -0.44], "O2": [0.06, -0.06], "O3": [0.06, -0.06]}, "list_of_orders": [{"order": "the ground state's order (spins opposed in all of the Cu–Cu pairs at 3.40 Å, all at 3.94 Å and all at 4.01 Å)", "energy_meV_per_magnetic_atom": -71}, {"order": "spins opposed in none of the Cu–Cu pairs at 3.40 Å, none at 3.94 Å and all at 4.01 Å", "energy_meV_per_magnetic_atom": -70}, {"order": "spins opposed in all of the Cu–Cu pairs at 3.40 Å, none at 3.94 Å and all at 4.01 Å", "energy_meV_per_magnetic_atom": -70}, {"order": "spins opposed in none of the Cu–Cu pairs at 3.40 Å, all at 3.94 Å and all at 4.01 Å", "energy_meV_per_magnetic_atom": -70}, {"order": "no moments", "energy_meV_per_magnetic_atom": 0}]}, "structure": {"cell": {"a": 13.33, "b": 4, "c": 7.347, "beta": 105.8}, "sites": [["Ba", "4i", 0.1452, 0, 0.0751], ["Sr", "4i", 0.1469, 0, 0.5707], ["Cu", "4i", 0.4992, 0, 0.7312], ["O", "4i", 0.0003, 0, 0.2686], ["O", "4i", 0.3474, 0, 0.6608], ["O", "4i", 0.3502, 0, 0.1903]], "relaxed_in": "r²SCAN", "starting_structure": "a calculated one from the Alexandria database"}, "ground_state": {"method": "r²SCAN", "program": "dft", "energy_above_hull_meV_per_atom": 7}, "notes_on_the_results": {"notes": ["By their coarse meshes of k-points, the list's energies can be several meV off.", "Spins are opposed in all of the Cu–Cu pairs at 3.40 Å and in all at 3.94 Å. The pairs that O bridges at over 140° are Cu–O–Cu at 4.00 Å (180°), all opposed.", "This is the lowest state found from 15 collinear starts. The list's distances and energies, per Cu, are from rougher runs with fewer k-points, on the structure relaxed from parallel spins. With the two compared states relaxed and with the full k-points, this state lies 60 meV per Cu below the state without moments. In the list, the state at 0 is a metal.", "Without a U, the gap in r²SCAN of a compound with moments on an open d shell can be several times too narrow."]}}